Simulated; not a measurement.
{"formula": "SbNH3F6", "space_group": "C2/c", "property": "Mössbauer parameters", "of": {"nucleus": "121Sb"}, "method": {"name": "r²SCAN+rVV10", "program": "dft", "known_error": "In our tests its isomer shifts missed 16 measured ones by 0.5 mm/s on average, and its quadrupole couplings missed 83 measured ones of various elements, three of them Sb's, by 10% in the median."}, "notes": ["The parameters are for atoms at rest. Velocities are for the γ ray of 37.13 keV. The coupling is eQVzz, for the ground level's tabulated quadrupole moment Q of −543 mb (Stone, IAEA, INDC(NDS)-0833, 2021). A site's number counts its element's sites in the structure's order.", "The isomer shift is against InSb, from the density at the nucleus by a straight line that is fitted to the measured shifts of 16 sites. In our tests that line put InSb itself at +0.47 mm/s, and not at zero. How well it ranks similar crystals hasn't been tested.", "Spin–orbit coupling is left out, which can move the gradients at and beside Sb. In our tests it moved some heavy elements' by next to nothing, and Bi's in Bi₂Se₃ by over half.", "The remaining notes are on the crystal's structure and ground state.", "In a crystal of molecules, the gap in r²SCAN+rVV10 was typically 35 to 45% narrower than by G₀W₀ in our tests."], "values": {"sites": {"Sb1": {"isomer_shift_mm_per_s": 10.15, "quadrupole_coupling_mm_per_s": 2.06, "Vzz_1e21_V_per_m2": -4.7, "asymmetry": 0.42, "Vzz_axis": "at 20° to its shortest bond (to F)"}, "Sb2": {"isomer_shift_mm_per_s": 10.08, "quadrupole_coupling_mm_per_s": 0.54, "Vzz_1e21_V_per_m2": -1.24, "asymmetry": 0.49, "Vzz_axis": "at 45° to its shortest bond (to F)"}}, "mean_isomer_shift_mm_per_s": 10.11}, "structure": {"cell": {"a": 7.235, "b": 12.284, "c": 10.318, "beta": 91.67}, "sites": [["Sb", "4a", 0, 0, 0], ["Sb", "4e", 0, 0.345, 0.25], ["N", "8f", 0.0162, 0.337, 0.681], ["H", "8f", 0.0125, 0.2575, 0.6472], ["H", "8f", 0.0864, 0.3818, 0.8666], ["H", "8f", 0.1445, 0.3704, 0.6644], ["F", "8f", 0.0205, 0.116, 0.6212], ["F", "8f", 0.0845, 0.3393, 0.4258], ["F", "8f", 0.1051, 0.0941, 0.3781], ["F", "8f", 0.1658, 0.4588, 0.2131], ["F", "8f", 0.1848, 0.2438, 0.2056], ["F", "8f", 0.2394, 0.0517, 0.0497]], "relaxed_in": "r²SCAN+rVV10", "starting_structure": "a calculated one from the Materials Project"}, "ground_state": {"method": "r²SCAN+rVV10", "program": "dft", "energy_above_hull_meV_per_atom": 39, "magnetic_order": "none"}, "notes_on_the_results": {"notes": ["By Löwdin's projections, Sb1's valence shell holds 0.87 s and 1.45 p electrons, of which the p orbital along the axis of Vzz holds 0.49 electrons, and the two across it 0.48 each on average; Sb2's valence shell holds 0.87 s and 1.46 p electrons, of which the p orbital along the axis of Vzz holds 0.49 electrons, and the two across it 0.49 each on average. These counts move charge from anions to cations, so they compare only between sites with like neighbours, and to about 0.03 electron. In our tests an imbalance of under 0.2 electron followed the gradient poorly. In a few test crystals an s electron was worth about −19 mm/s of shift, and a p electron +1."]}, "run_times": {"this_property": ["r²SCAN+rVV10 single point with electric field gradients (44 atoms, 81 k-points): 12 s on 16 vCPUs (AMD EPYC).", "r²SCAN+rVV10 single point (44 atoms, 81 k-points): 26 s on 16 vCPUs (Intel Xeon).", "Together these used 10 vCPU-minutes."]}}